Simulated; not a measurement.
{"formula": "Sc5Si2Te2", "space_group": "Cmce", "property": "magnetic moments under pressure", "method": {"name": "r²SCAN, from cells of slightly less and more volume with the shape and atoms relaxed, at 0 K", "program": "dft", "known_error": "In our tests of r²SCAN on three strongly magnetic metals, the net moment's fall with pressure was within 12% of the measured one in two of them, but three times too small in YFe₂, and in 29 crystals whose d ln m/d ln V was 1 or more, another meta-GGA found no magnetic order in half, and typically differed by a factor of two in the rest."}, "notes": ["The values leave out spin–orbit coupling.", "The remaining notes are on the crystal's structure and ground state.", "r²SCAN can give a metal moments that are too large, or that the real one lacks, and can choose the wrong order."], "structure": {"cell": {"a": 14.37, "b": 7.334, "c": 7.324}, "sites": [["Sc", "4a", 0, 0, 0], ["Sc", "16g", 0.1217, 0.1647, 0.3331], ["Si", "8f", 0, 0.1297, 0.6278], ["Te", "8d", 0.2063, 0, 0]], "relaxed_in": "r²SCAN", "starting_structure": "a calculated one from the Alexandria database"}, "values": {"log_moment_slope_with_log_volume": 1.18, "hydrostatic_bulk_modulus_GPa": 75.5}, "ground_state": {"method": "r²SCAN", "program": "dft", "energy_above_hull_meV_per_atom": 1, "magnetic_order": "ferromagnetic"}, "notes_on_the_results": {"notes": ["With 2% less and more volume (steps of 0.02 in ln V), and the shape and atoms relaxed, in the same magnetic order, the pressure changes by +1.59 and −1.43 GPa, which is a bulk modulus of 75.5 GPa. Each 1% of volume changes a by 0.35%, b by 0.33% and c by 0.33%.", "The integral of the spin density's size, which is 0.24 μB per atom, changes by −2.60% when squeezed and by +2.14% when stretched, so d ln m/d ln V is 1.18. The net moment changes by −0.043 and +0.032 μB per formula unit."]}, "run_times": {"this_property": ["r²SCAN relaxation in a fixed cell, 6 runs (18 atoms, 256 k-points, spin-polarised): from 38 s (2 steps) to 4.3 min (4 steps) on 16 vCPUs (AMD EPYC), summing to 9.7 min."]}}